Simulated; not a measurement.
{"formula": "HoBe13", "space_group": "Fm-3c", "property": "orbital make-up of the electronic states", "method": {"name": "r²SCAN, with Löwdin's projections of the states", "program": "our DFT code", "known_error": "In our tests on 61 crystals, our DFT code and VASP agreed within 0.05 eV on a centre and 1 point on a share nine times in ten, but another choice of orbitals often changes a share by 10 to 60% of itself, and typically moves a centre by 0.1 eV, or by 0.3 for an early metal's d and 0.7 for a metal's p."}, "notes": ["Our DFT code projects the states on free atoms' orbitals, made orthogonal by Löwdin's method, and our own script averages over energy, so counts and shares are approximate.", "A shell's centre is the mean energy of the middle 80% of its filled states, over all its element's atoms, and its marks are the means around their 10% and 90% points. Its count includes its share of the bonds, so a formally empty shell has one too.", "Energies are from the Fermi level, and states are counted down to −17 eV. A shell may have gaps between its marks, so its centre is a mean and needn't be a level. Weight in a distant band can pull a mark far out, and the centre too.", "Densities of states are of both spins, and are converged to about 5%, except beside narrow peaks and in dips. Those at the Fermi level are averaged over about 0.1 eV, so beside a steep edge they take in its tail.", "The d shell of Ho is wide enough to take in part of the neighbours' states, so its weight in the filled states and at the Fermi level can be too high.", "The remaining notes are on the crystal's structure and ground state.", "Ho is calculated as trivalent, with its 4f electrons held in the core, so their moment and levels are left out. Its PAW file is pslibrary's, regenerated with an added f projector that was set by agreement with VASP."], "caution": "Some of these results are doubtful; see the notes after them.", "structure": {"cell": {"a": 10.161}, "sites": [["Ho", "8a", 0.25, 0.25, 0.25], ["Be", "8b", 0, 0, 0], ["Be", "96i", 0, 0.1141, 0.1766]], "relaxed_in": "r²SCAN", "starting_structure": "a calculated one from the Materials Project"}, "values": {"filled_shells": {"Ho 5d": {"electrons_per_atom": 2.0, "centre_eV": -2.56, "lower_mark_eV": -6.0, "upper_mark_eV": -0.4}}, "states_at_the_fermi_level_per_eV_per_atom": 0.17, "mean_states_per_eV_per_atom_in_ranges_from_the_fermi_level": {"−1.5 to 0 eV": 0.15, "−0.3 to 0 eV": 0.2, "0 to 0.3 eV": 0.2, "0 to 1.5 eV": 0.14}, "shares_at_the_fermi_level_percent": {"Ho 5d": 23, "the rest": 77}, "states_at_the_fermi_level_per_eV_per_atom_of_its_element": {"Ho 5d": 0.56}}, "ground_state": {"method": "r²SCAN", "program": "our DFT code", "energy_above_hull_meV_per_atom": 0, "magnetic_order_without_4f_moments": "none"}, "notes_on_the_results": {"notes": ["Within 1.5 eV of the Fermi level the density of states, per eV and atom and averaged over about 0.1 eV, is highest (0.32) at the lower end of that range. Within 1.5 eV of the Fermi level it is lowest (0.059) at −0.65 eV.", "The rest of the states lies in shells that aren't named, such as most elements' outer s, or in no orbital, as between the atoms. At the Fermi level it is so large that the named shells are a poor description. Most metals' empty p shells aren't projected on, so their neighbours' counts and shares take in part of that weight."]}, "run_times": {"this_property": ["Our DFT code, r²SCAN single point with density of states (28 atoms, 6×6×6 k-mesh, 11×11×11 k-mesh for the density of states): 9 s on 16 vCPUs (AMD EPYC)."]}}